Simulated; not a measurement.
{"reaction": "WF(OH)5 → W(OH)5 + F", "what": "Loss of F from fluoropentahydroxotungsten as a radical, in the gas", "ligands": {"OH": "hydroxo"}, "about": "Each species is calculated as one uncharged molecule in vacuum, in its lowest form found, whatever its form in a real solid, liquid or vapour. Molecules are chosen to fill series, and some have never been made.", "series": ["Loss of X from W(OH)5X as a radical, in the gas", "Loss of F from WFZ5 as a radical, in the gas", "Loss of F from WFₙ(OH)₆₋ₙ as a radical, in the gas"], "method": {"program": "The DFT code, in Gaussian basis sets, with all electrons and scalar relativity (X2C).", "structures": "Shapes, conformers and spins were searched with the learned potential OrbMol-v2. The lowest few of each spin were then relaxed in PBE0-D3(BJ), which also gave the harmonic vibrations. That used x2c-TZVPPall on C and H, and the energies' basis on other atoms.", "energies": "Single points on those structures, each with a search for lower electronic states, in x2c-TZVPPall (quadruple zeta from K on) with added diffuse functions, and with no counterpoise correction. Open shells are unrestricted, and so is a singlet where that lowers it. Each species has the spin that is lowest in ωB97M-V, which is the main method. ωB97M(2) is a double hybrid. Its second-order term can fail badly for a partly filled d shell, above all in the first row.", "CCSD(T)": "On restricted Hartree–Fock orbitals, in x2c-TZVPPall, plus MP2's change on going to x2c-QZVPPall with added diffuse functions. Hf to Hg instead have cc-pwCVTZ-PP and cc-pwCVQZ-PP, with core potentials. The valence is correlated, with any shells just under it, and the rest is frozen. It isn't extrapolated to a complete basis.", "thermal_terms": "An ideal gas at 1 bar, of rigid rotors with PBE0-D3(BJ)'s unscaled harmonic vibrations. The entropy of modes under about 100 cm⁻¹ is damped by Grimme's formula. Only one conformer counts, so entropies and free energies of floppy molecules are rough. All the methods share these terms, and the spin–orbit shift.", "charges_and_bond_orders": "Intrinsic charges and spin populations come from the DFT code's own form of intrinsic atomic orbitals, and bond orders are Wiberg–Mayer indices in similar orbitals.", "spin_orbit_coupling": "Its shift is that of self-consistent two-component PBE0, in a triple-zeta basis with spin–orbit core potentials on heavy atoms. A light degenerate radical has its first-order lowering instead, and a free F, Cl or Br atom has its hydride's shift plus that lowering (an atom's from the DFT code's built-in PBE atom)."}, "check_against_measurements": "On 30 measured transition metals' bond enthalpies (nearly all to F, Cl or methyl, and none of them to Zr or Hf), ωB97M-V is off by a mean of 18 kJ/mol (4.8%), and passes the marks that were set beforehand. Its changes between like molecules are 23% off, and 47 of the 49 clear ones have the right sign. The other methods' mean errors are PBE0-D3(BJ) 3.7%, r²SCAN-D4 6.2%, ωB97M(2) 5.3%, CCSD(T) 3.8% on 25. CCSD(T)'s leaves out 1 case with a free Cu atom or opposed spins, withheld by a rule made after this check showed that such values can be far off.", "check_of_the_search": "Of 139 random reactions that were searched again, with 2.5 times the effort and other random starts, 0 of 263 species and 2 of 32 saddles came out over 4 kJ/mol lower. The largest fall in a barrier was 41 kJ/mol (13%). The reaction enthalpies moved by a mean of 0.1 kJ/mol (0.04%). That leaves out 1 whose repeat hadn't ended.", "products_less_reactants": {"enthalpy_at_298_K_kJ_per_mol": {"ωB97M-V": 423.6, "PBE0-D3(BJ)": 426.0, "r²SCAN-D4": 465.9, "ωB97M(2)": 432.9, "CCSD(T)": 432.2}, "agreement": "The 5 values agree on its sign. They span 42 kJ/mol, or 10% of ωB97M-V's.", "its_parts_kJ_per_mol": {"ωB97M-V electronic energy": 429.8, "spin–orbit shift": -3.7, "PBE0-D3(BJ) zero-point energy": -6.4, "heating to 298 K": 3.9}, "PBE0-D3(BJ)_entropy_at_298_K_J_per_mol_K": 148, "ωB97M-V_Gibbs_energy_at_1_bar_kJ_per_mol": {"298 K": 379, "500 K": 350, "700 K": 321}, "D3(BJ)_dispersion's_part_of_PBE0's_value_kJ_per_mol": 3.5}, "the_broken_bond_in_PBE0-D3(BJ)": {"ligand": "F", "distances_Å": {"W–F": 1.899}, "bond_order": 0.66, "relaxed_force_constant_N_per_m": 327, "ligand's_intrinsic_charge_e": -0.52, "ligand's_Bader_charge_e": -0.68, "electronic_energy_to_part_the_unrelaxed_fragments_kJ_per_mol": 548, "their_relaxation_afterwards_kJ_per_mol": {"the rest": -115, "the ligand": 0}}, "ceilings_on_the_rate": {"method": "A rough ceiling, as no path was searched: the equilibrium constant, times the rate at which the two products would rejoin if every collision of hard spheres 5 Å across did so, and at most kT/h. A barrier to rejoining, a change of spin or the need to line up makes the real rate lower, perhaps by powers of ten. It's the forward rate alone, in the high-pressure limit, so a small molecule at a reactor's pressure can be far slower, and a surface far faster. The rates aren't checked against measurements, and an error of 10 kJ/mol changes one 8-fold at 300 °C. The methods share their entropies, whose error can be tenfold too, and isn't in the spread.", "200 °C": {"log10_of_the_rate_per_s": {"ωB97M-V": -29.1, "PBE0-D3(BJ)": -29.4, "r²SCAN-D4": -33.8, "ωB97M(2)": -30.1, "CCSD(T)": -30.0}, "spread_across_methods_in_powers_of_ten": 4.7, "in_ωB97M-V": {"set_by": "the products' parting", "ΔH_kJ_per_mol": 423, "log10_of_the_prefactor_of_exp(−ΔH/RT)_per_s": 17.7}}, "300 °C": {"log10_of_the_rate_per_s": {"ωB97M-V": -21.0, "PBE0-D3(BJ)": -21.2, "r²SCAN-D4": -24.8, "ωB97M(2)": -21.8, "CCSD(T)": -21.8}, "spread_across_methods_in_powers_of_ten": 3.8, "in_ωB97M-V": {"set_by": "the products' parting", "ΔH_kJ_per_mol": 423, "log10_of_the_prefactor_of_exp(−ΔH/RT)_per_s": 17.6}}, "400 °C": {"log10_of_the_rate_per_s": {"ωB97M-V": -15.3, "PBE0-D3(BJ)": -15.5, "r²SCAN-D4": -18.6, "ωB97M(2)": -16.0, "CCSD(T)": -16.0}, "spread_across_methods_in_powers_of_ten": 3.3, "in_ωB97M-V": {"set_by": "the products' parting", "ΔH_kJ_per_mol": 423, "log10_of_the_prefactor_of_exp(−ΔH/RT)_per_s": 17.5}}}, "species": [{"species": "WF(OH)5", "name": "fluoropentahydroxotungsten", "formula": "H5FO5W", "spin": "singlet", "starts_relaxed": {"by the learned potential": 40, "by DFT, until clearly higher": 3}, "in_PBE0-D3(BJ)": {"bonds_to_the_centre": [{"ligand": "F", "count": 1, "distances_Å": {"W–F": 1.899}, "bond_order": 0.66, "relaxed_force_constant_N_per_m": 327, "ligand's_intrinsic_charge_e": -0.52}, {"ligand": "OH", "count": 2, "distances_Å": {"W–O": 1.927}, "bond_order": 0.84, "relaxed_force_constant_N_per_m": 317, "ligand's_intrinsic_charge_e": -0.39}, {"ligand": "OH", "count": 1, "distances_Å": {"W–O": 1.857}, "bond_order": 1.01, "relaxed_force_constant_N_per_m": 425, "ligand's_intrinsic_charge_e": -0.27}, {"ligand": "OH", "count": 2, "distances_Å": {"W–O": 1.876}, "bond_order": 0.99, "relaxed_force_constant_N_per_m": 390, "ligand's_intrinsic_charge_e": -0.28}], "angles_degrees": {"F–W–O": [82, 88, 101, 161], "O–W–O": [78, 82, 87, 90, 91, 97, 102, 105, 163, 164]}, "centre's_charge_e": {"intrinsic": 2.17, "Bader": 3.3}, "dipole_moment_D": 1.51, "highest_filled_level_eV": -9.09, "orbital_gap_eV": 6.47, "zero_point_energy_kJ_per_mol": 189.5, "entropy_at_298_K_J_per_mol_K": 408, "strongest_harmonic_infrared_bands_[cm⁻¹,km/mol]": [[639, 304], [653, 636], [702, 262], [794, 226], [3905, 479]], "atoms_Å": "W 0.000 0.000 0.000; F 1.840 0.057 0.464; O 0.541 -1.620 -0.891; H 1.485 -1.791 -0.876; O -1.695 -0.652 -0.387; H -1.855 -1.555 -0.669; O 0.454 0.917 -1.640; H 0.842 0.362 -2.318; O -0.517 1.761 0.390; H -0.436 2.419 -0.306; O -0.187 -0.464 1.816; H 0.506 -0.296 2.457"}}, {"species": "W(OH)5", "name": "pentahydroxotungsten", "formula": "H5O5W", "spin": "doublet", "⟨S²⟩_in_ωB97M-V": 0.753, "starts_relaxed": {"by the learned potential": 40, "by DFT, until clearly higher": 1}, "in_PBE0-D3(BJ)": {"bonds_to_the_centre": [{"ligand": "OH", "count": 4, "distances_Å": {"W–O": 1.915}, "bond_order": 0.89, "relaxed_force_constant_N_per_m": 368, "ligand's_intrinsic_charge_e": -0.39}, {"ligand": "OH", "count": 1, "distances_Å": {"W–O": 1.851}, "bond_order": 0.98, "relaxed_force_constant_N_per_m": 449, "ligand's_intrinsic_charge_e": -0.32}], "angles_degrees": {"O–W–O": [83, 84, 105, 107, 113, 134, 148]}, "centre's_charge_e": {"intrinsic": 1.9, "Bader": 2.83}, "centre's_intrinsic_spin_population": 0.93, "dipole_moment_D": 1.61, "highest_filled_level_eV": -5.63, "orbital_gap_eV": 4.06, "zero_point_energy_kJ_per_mol": 183.2, "entropy_at_298_K_J_per_mol_K": 398, "strongest_harmonic_infrared_bands_[cm⁻¹,km/mol]": [[567, 447], [657, 196], [847, 247], [893, 215], [3911, 232]], "atoms_Å": "W 0.000 0.000 0.000; O 0.345 -0.474 1.823; H 0.373 0.270 2.432; O -0.915 -1.676 -0.056; H -0.793 -2.192 0.748; O -1.285 0.493 -1.337; H -1.803 -0.243 -1.677; O 1.650 -0.045 -0.838; H 1.801 0.159 -1.762; O -0.420 1.711 0.737; H -1.001 2.228 0.170"}}, {"species": "F", "name": "fluorine atom", "formula": "F", "smiles": "[F]", "spin": "doublet", "⟨S²⟩_in_ωB97M-V": 0.752}], "run_times": ["search over shapes, conformers and spins, with the learned potential OrbMol-v2, 2 runs (11 to 12 atoms): 51 to 80 s each on 4 vCPUs (AMD EPYC).", "PBE0-D3(BJ) relaxations and vibrations, in the DFT code, 2 runs (11 to 12 atoms): 307 to 403 s each on 8 vCPUs (AMD EPYC).", "single points in four functionals, with PBE0's charges and bond orders, in the DFT code, 2 runs (11 to 12 atoms): 84 to 159 s each on 8 vCPUs (AMD EPYC).", "PBE0-D3(BJ) relaxations and vibrations, in the DFT code (1 atoms): 4 s on 4 vCPUs (AMD EPYC).", "single points in four functionals, with PBE0's charges and bond orders, in the DFT code (1 atoms): 3 s on 4 vCPUs (AMD EPYC).", "PBE0 single points without and with spin–orbit coupling, in the DFT code, 3 runs (2 to 12 atoms): 3 to 79 s each on 4 vCPUs (AMD EPYC).", "CCSD(T) in a triple-zeta basis, and MP2 in a quadruple-zeta one, in the DFT code, 2 runs (11 to 12 atoms): 272 to 760 s each on 16 vCPUs (AMD EPYC).", "CCSD(T) in a triple-zeta basis, and MP2 in a quadruple-zeta one, in the DFT code (1 atoms): 4 s on 4 vCPUs (AMD EPYC).", "PBE0-D3(BJ) single points of the two unrelaxed fragments, in the DFT code (11 atoms): 25 s on 4 vCPUs (AMD EPYC)."]}